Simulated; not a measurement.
{"formula": "La2NiRh3Si4", "space_group": "P-4m2", "property": "magnetic moments under pressure", "method": {"name": "r²SCAN, from cells of slightly less and more volume with the shape and atoms relaxed, at 0 K", "program": "dft", "known_error": "In our tests of r²SCAN on three strongly magnetic metals, the net moment's fall with pressure was within 12% of the measured one in two of them, but three times too small in YFe₂, and in 29 crystals whose d ln m/d ln V was 1 or more, another meta-GGA found no magnetic order in half, and typically differed by a factor of two in the rest."}, "caution": "The crystal's structure or ground state is in some doubt; see the notes after the results.", "values": {"log_moment_slope_with_log_volume": 4.36, "hydrostatic_bulk_modulus_GPa": 142}, "structure": {"cell": {"a": 4.194, "c": 9.855}, "sites": [["La", "2g", 0, 0.5, 0.2518], ["Ni", "1a", 0, 0, 0], ["Rh", "1b", 0.5, 0.5, 0], ["Rh", "2g", 0, 0.5, 0.6259], ["Si", "1c", 0.5, 0.5, 0.5], ["Si", "1d", 0, 0, 0.5], ["Si", "2g", 0, 0.5, 0.8772]], "relaxed_in": "r²SCAN", "starting_structure": "a calculated one from the Alexandria database"}, "ground_state": {"method": "r²SCAN", "program": "dft", "energy_above_hull_meV_per_atom": 90, "magnetic_order": "antiferromagnetic", "kind_of_order_is_decided_in_this_method": false}, "notes_on_the_results": {"notes": ["With 2% less and more volume (steps of 0.02 in ln V), and the shape and atoms relaxed, in the same magnetic order, the pressure changes by +2.98 and −2.72 GPa, which is a bulk modulus of 142 GPa. Each 1% of volume changes a by 0.35% and c by 0.31%.", "The integral of the spin density's size, which is 0.08 μB per atom, changes by −9.08% when squeezed and by +8.36% when stretched, so d ln m/d ln V is 4.36.", "The remaining notes are on the crystal's structure and ground state.", "The magnetic order is undecided, since the lowest states are too close to rank with confidence. Only some starts reach its moments, and DFT often gives such a metal moments that the real one lacks, so this one's may not be real."]}, "run_times": {"this_property": ["r²SCAN relaxation in a fixed cell, 7 runs (20 atoms, 288 k-points, spin-polarised): from 24 s (1 step) to 76 s (3 steps) on 16 vCPUs, summing to 5.5 min."]}}